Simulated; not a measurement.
{"formula": "Sr2SnO4", "space_group": "Cmce", "property": "point defect", "of": {"defect": "O vacancy", "site": ["O", "8f", 0, 0.1628, 0.0466]}, "method": {"name": "DD-RSH-CAM supercell at one k-point, with the atoms held where r²SCAN left them after a search in PBEsol, and corrected for its size", "program": "VASP 6.6.1, with our DFT code for the band gap and the permittivities, and pydefect 0.10.1 for the correction", "known_error": "Seven anion vacancies' levels were 0.2 eV from measured ones on average."}, "notes": ["VASP then ran DD-RSH-CAM on three of the defect's structures and on the perfect cell, with the atoms held. Those are the states that were stable in r²SCAN or might become so, and the hybrid hasn't tested any other charge. The valence-band top is the perfect cell's highest level, moved by r²SCAN's step from its k-point to the true top, and the gap of 6.1 eV is DD-RSH-CAM's by our DFT code. These values leave out spin–orbit coupling, which hardly changes the ground state's gap. DD-RSH-CAM's share of exact exchange falls from 100% at short range to 28% at long range, which is the inverse of the crystal's electronic permittivity, and is half way between at 0.3 Å.", "In our tests on nine oxides of Zn, Cd or main-group metals, DD-RSH-CAM's gap was always wider than the measured one, by 0.7 eV on average. So this gap may be too wide, and levels may lie nearer one edge or both than is given.", "The remaining notes are on the crystal's structure and ground state.", "The gap in r²SCAN is typically 20 to 30% too narrow, by our tests."], "caution": "Some of these results are doubtful; see the notes after them.", "values": {"host_band_gap_eV": 6.14, "stable_charges": [2, 0], "further_charges_may_be_stable": true, "transition_levels": [{"charges": "+2/0", "above_valence_band_eV": 4.13, "below_conduction_band_eV": 2.01}]}, "structure": {"cell": {"a": 5.719, "b": 12.534, "c": 5.806}, "sites": [["Sr", "8f", 0, 0.1469, 0.4873], ["Sn", "4a", 0, 0, 0], ["O", "8e", 0.25, 0.4834, 0.25], ["O", "8f", 0, 0.1628, 0.0466]], "relaxed_in": "r²SCAN", "starting_structure": "a calculated one from the Materials Project"}, "ground_state": {"method": "r²SCAN", "program": "our DFT code", "energy_above_hull_meV_per_atom": 0, "magnetic_order": "none"}, "notes_on_the_results": {"notes": ["Charges from +2 to 0 were calculated, in a supercell of 84 atoms whose images lie 11.6 Å apart. There, at one mean-value k-point, away from Γ, VASP relaxed seven defect structures with PBEsol, and then, with r²SCAN, the best at each charge that the defect held. A relaxation stops, often at its first step in the second functional, once it is predicted to gain under 4 meV more in the first or 8 meV in the second, and that gain is counted. One that runs out of steps may have up to 50 meV left. The size correction (after Kumagai and Oba) uses a static permittivity of 11 to 28 by axis. Of two sites it is on the one that is lowest at a charge of +2, by 0.36 eV in PBEsol. Its other charges were started only there, and on another site its levels may differ.", "As the Fermi level rises through the gap, the defect's charge goes from +2 to 0. (+2/0) lies 4.13 eV above the valence-band top and 2.01 eV below the conduction-band bottom. It takes more than one electron at once, but there the charge +1 lies 0.05 eV higher, so near that a negative U isn't shown. No negative state was found to be stable in the gap.", "Counting from the valence-band top, the study from r²SCAN's energies, in HSE06's gap of 4.6 eV, has (+2/0) at 3.03 eV. That puts (+2/0) 1.58 eV below HSE06's conduction-band bottom.", "At a charge of +2, its nearest Sn (at first 2.06 Å away) moves about 0.1 Å outwards, and its nearest Sr (at first 2.41 Å away) moves about 0.15 Å outwards. At a charge of 0, its nearest Sn (at first 2.06 Å away) moves about 0.3 Å inwards, and its nearest Sr (at first 2.41 Å away) moves about 0.05 Å outwards.", "At a charge of 0, DD-RSH-CAM leaves a force of 0.9 eV/Å, net of any in the perfect cell, on an atom, so that state might gain up to some tenths of an eV by relaxing.", "No run was made at a negative charge, since the search stops where PBEsol shows no level of the defect's own for more electrons, so such a state isn't ruled out.", "Another form of this crystal is 1 meV per atom lower, so this one may be unstable to a distortion that this supercell can't hold."]}, "run_times": {"this_property": ["Our DFT code, r²SCAN DFPT permittivity and Born charges with their ground state (14 atoms, 48 k-points, further k-points of its own for the field's response): 14 s on 16 vCPUs (AMD EPYC).", "Our DFT code, RPA@r²SCAN dielectric matrix at one q-point with its ground state (14 atoms, 4 k-points, 868 empty bands, 150 eV screening cutoff): 17 s on 16 vCPUs (AMD EPYC).", "Our DFT code, DD-RSH-CAM single point (14 atoms, 36 k-points): 32 s on 16 vCPUs (AMD EPYC).", "Our DFT code, DD-RSH-CAM's screened stand-in single point with band energies (14 atoms, 36 k-points, bands at 1 k-point): 29 s on 16 vCPUs (AMD EPYC).", "Our DFT code, r²SCAN single point (14 atoms, 48 k-points): 7 s on 4 vCPUs (AMD EPYC).", "Our DFT code, HSE06 single point with band energies (14 atoms, 36 k-points, bands at 1 k-point): 25 s on 16 vCPUs (AMD EPYC).", "Our DFT code, r²SCAN single point with band energies (14 atoms, 90 k-points, bands at 4 k-points): 12 s on 4 vCPUs (AMD EPYC).", "Our DFT code, r²SCAN DFPT Γ-point phonons, permittivity and Born charges with their ground state (14 atoms, 48 k-points, further k-points of its own for the field's response): 28 s on 16 vCPUs (AMD EPYC).", "pydefect, finite-size charge corrections, 9 runs: 2 to 4 s each on 4 vCPUs, summing to 23 s.", "Its runs, timed or not, include those on the perfect crystal, and the semilocal search for the defect's structures."]}}